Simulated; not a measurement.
{"formula": "CuAt2O6", "space_group": "P2_1", "property": "magnetic ordering temperature, exchange couplings and magnons", "method": {"name": "r²SCAN+U (U = 3 eV on Cu) fit to collinear orders' energies, with a classical Monte Carlo", "program": "The DFT code and UppASD 6.0.2", "known_error": "Our tests had too few crystals with such spins to give its error."}, "notes": ["The couplings are from the energies of collinear orders, with the relaxed crystal held. 21 runs were made, in cells of up to 36 atoms. The k-meshes have 18 to 36 points.", "The Curie–Weiss temperature is much rougher than an ordering temperature, and can have the wrong sign where couplings compete.", "With the same couplings, quantum spins S would have mean-field and Curie–Weiss temperatures (S + 1)/S times as large as these classical ones.", "With a U the couplings and magnons may still be too strong. Classical spins order too low, which can hide that in the temperature.", "The values leave out spin–orbit coupling.", "The remaining notes are on the crystal's structure and ground state.", "Nearly all the compounds of At from which the hull is built are copies of like elements' compounds, so a missing competing phase is likelier than usual.", "Spin–orbit coupling, left out unless a result names it, is strong in At. In our r²SCAN tests it raised four astatides' formation energies by 0.2 eV per At atom, lowered KAtF₄'s by as much, and narrowed the astatides' gaps by up to 0.9 eV.", "In our tests on ten oxides and oxychlorides of divalent Cu, the gap in r²SCAN with a U missed measured ones by 0.4 eV on average, and was from 1.0 too narrow to 0.4 too wide.", "With spin–orbit coupling a gap in r²SCAN+U is usually too narrow, so it needn't be nearer the real one than the gap without.", "r²SCAN+U can choose the wrong magnetic order, or give one to a crystal that really has none."], "caution": "Some of these results are doubtful; see the notes after them.", "structure": {"cell": {"a": 5.548, "b": 4.932, "c": 9.233, "beta": 95.85}, "sites": [["Cu", "2a", 0.2177, 0, 0.245], ["At", "2a", 0.26, 0.0282, 0.8986], ["At", "2a", 0.2629, 0.5472, 0.5675], ["O", "2a", 0.0027, 0.7915, 0.6149], ["O", "2a", 0.1026, 0.3121, 0.7609], ["O", "2a", 0.1209, 0.1904, 0.0651], ["O", "2a", 0.3636, 0.8025, 0.4151], ["O", "2a", 0.4375, 0.7332, 0.0784], ["O", "2a", 0.5131, 0.2302, 0.2815]], "relaxed_in": "r²SCAN+U (U = 3 eV on Cu)", "starting_structure": "a guess, made by putting other elements into another crystal's structure, with its cell estimated from like compounds, by learned potentials and a fit to DFT's volumes"}, "values": {"neel_temperature_K": null}, "ground_state": {"method": "r²SCAN+U", "program": "dft", "energy_above_hull_meV_per_atom": 0, "magnetic_order": "antiferromagnetic"}, "notes_on_the_results": {"notes": ["The fit is too poor for any of the figures below to be given as a value. Such a misfit comes from couplings of more than two spins, from orbitals that are filled differently in different orders, or from longer couplings than could be fitted.", "They are fitted to E = −Σ J e·e over pairs of unit vectors, so a positive J favours parallel spins. There are 7 couplings, out to 7.4 Å, which take in those of longer bonds. Of the couplings, 4 are too small to tell from none, and taken as none. The fit has no separate term for one bond within that reach, at 7.42 Å, so its coupling is either missing or taken in by others. The fit misses the energies by 0.21 meV per spin, where those energies span 1.5 meV per spin. The spins are Cu 1.0 μB, by the orders' net moments.", "The chief couplings in meV, each with the first atom's number of such neighbours and how their spins lie: Cu–Cu +0.29 (2 at 5.49 Å, parallel), −0.22 (2 at 5.92 Å, opposed), −0.37 (2 at 6.03 Å, opposed).", "All of one atom's couplings add up to: Cu +1.75 meV. In such a sum each counts as positive where it favours this order. In the model, parallel spins lie 1.2 meV per spin above this order, with the structure held.", "In the model this order is stable against every small turn, so no spiral, canting or other order lies lower.", "In a classical Monte Carlo (UppASD) it orders at 4.8 K, against 6.8 K in mean field. The Curie–Weiss temperature is −2.3 K for these classical spins.", "Magnons, by UppASD's linear spin-wave theory without anisotropy: their band is 4.6 meV wide, and long waves travel at 1.9 km/s in the fastest direction and 0.95 in the slowest.", "The remaining notes are on the crystal's structure and ground state.", "The ground state's band edges weren't searched for again with spin–orbit coupling, so its gap with that may be too wide."]}, "run_times": {"this_property": ["r²SCAN+U single point, 20 runs (spin-polarised): from 16 s (18 atoms, 36 k-points) to 3.0 min (36 atoms, 20 k-points) on 16 vCPUs, summing to 31 min.", "r²SCAN+U single point (18 atoms, 36 k-points, spin-polarised): 3.9 min on 4 vCPUs (Intel Xeon).", "UppASD, classical Heisenberg Monte Carlo temperature scan with the model's ground state and spin waves (4 spins and 12 couplings per cell, supercells of some thousands of spins): 19 s on 16 vCPUs (AMD EPYC).", "Together these used 8.7 vCPU-hours."]}}